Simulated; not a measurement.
{"formula": "Ca4N2S", "space_group": "Cmcm", "property": "surface energy and band edges", "of": {"face": "(1 3 0)", "termination": "CaS, with 2 Ca at 0.34 Å beneath it as cut"}, "method": {"name": "r²SCAN on a slab, with HSE06 for the band edges that are marked so", "program": "dft", "known_error": "In our tests on ten faces, ionisation energies were on average 0.4 eV off in HSE06 and 0.8 in r²SCAN, and up to 1.1 and 1.7 too low (MgO), and seven faces' affinities 0.3 and 0.4 eV off on average, and up to 0.9 and 1.2; the surface energy is untested."}, "notes": ["The cut breaks 8.2 Ca–N (2.44 to 2.60 Å) and 6.1 Ca–S (2.73 to 2.95 Å) bonds per nm², for the two new faces together.", "The slab is bare and stoichiometric. A learned potential (PET-OMat) chose its cut and starting positions, from which r²SCAN relaxed it, with its middle held. A reconstruction may have been missed.", "The remaining notes are on the crystal's structure and ground state.", "The gap in r²SCAN is typically 20 to 30% too narrow, by our tests."], "structure": {"cell": {"a": 3.667, "b": 12.106, "c": 11.931}, "sites": [["Ca", "4a", 0, 0, 0], ["Ca", "4c", 0, 0.4439, 0.25], ["Ca", "8f", 0, 0.2642, 0.604], ["N", "8f", 0, 0.3639, 0.069], ["S", "4c", 0, 0.1111, 0.25]], "relaxed_in": "r²SCAN", "starting_structure": "a calculated one from the Alexandria database", "slab": {"atoms": 84, "thickness_A": 16.3, "surface_cell": {"a": 8.18, "b": 11.93, "gamma": 90.0}}}, "values": {"surface_energy_J_per_m2": 0.62, "ionisation_energy_eV": 3.21, "electron_affinity_eV": 1.84, "ionisation_energy_hse06_eV": 3.57, "electron_affinity_hse06_eV": 1.67, "gap_at_face_eV": 1.37, "tensile_surface_stress_averaged_over_directions_N_per_m": 1.3, "outer_atoms_move_out_from_slab_middle_A": {"Ca": 0.14, "S": 0.07}}, "ground_state": {"method": "r²SCAN", "program": "dft", "energy_above_hull_meV_per_atom": 17, "magnetic_order": "none"}, "run_times": {"this_property": ["The learned potential PET-OMat, first guess at the structure, which DFT may not use (14 atoms): 11 s on 4 vCPUs (AMD EPYC).", "The learned potential PET-OMat, screening and relaxations of candidate slabs, 3 runs (at most 128 atoms): from 40 s (1 face) to 6.9 min (14 faces) on 16 vCPUs, summing to 8.3 min.", "r²SCAN relaxation in a fixed cell, 6 runs (cell with vacuum): from 25 s (28 atoms, 10 k-points, 6 steps) to 50 s (56 atoms, 12 k-points, 5 steps) on 16 vCPUs (AMD EPYC), summing to 3.6 min.", "r²SCAN relaxation in a fixed cell (14 atoms, 15 k-points, cell with vacuum, 5 steps): 27 s on 4 vCPUs (AMD EPYC).", "r²SCAN single point, 10 runs: from 9 s (28 atoms, 72 k-points) to 45 s (56 atoms, 24 k-points, cell with vacuum) on 16 vCPUs, summing to 4.1 min.", "r²SCAN single point, 6 runs: from 12 s (14 atoms, 54 k-points) to 31 s (28 atoms, 10 k-points, cell with vacuum) on 4 vCPUs (AMD EPYC), summing to 1.9 min.", "r²SCAN single point with band energies, 3 runs (cell with vacuum): from 53 s (28 atoms, 64 k-points, bands at 32 k-points) to 84 s (84 atoms, 6 k-points, bands at 14 k-points) on 16 vCPUs (AMD EPYC), summing to 3.6 min.", "r²SCAN single point with band energies, 2 runs (14 atoms, bands at 1 k-point): 8 s (24 k-points) and 14 s (96 k-points) on 4 vCPUs (AMD EPYC).", "HSE06 single point with band energies (14 atoms, 96 k-points, bands at 1 k-point): 35 s on 16 vCPUs (AMD EPYC).", "HSE06 single point, 3 runs (cell with vacuum): from 22 s (14 atoms, 15 k-points) to 2.4 min (56 atoms, 4 k-points) on 16 vCPUs, summing to 4.0 min.", "Together these used 6.6 vCPU-hours.", "These runs were for 4 cuts of its faces together."]}}